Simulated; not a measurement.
{"material": "amorphous Hf₅₁Ti₂₅Al₂₄ oxide", "family": "amorphous high-κ oxides", "design": {"base": "Hf", "second": "Al", "second_percent": 24, "third": "Ti", "third_percent": 25, "fourth": null, "fourth_percent": 0, "nitrogen": 0}, "nominal_atomic_percent": {"Al": 8.33, "Hf": 17.71, "O": 65.28, "Ti": 8.68}, "method": "One cell of this glass, which learned potentials quenched from the melt and DFT then relaxed. One cell's values scatter about the glass's. Springs kept the hot anions from pairing. So fast a quench leaves more disorder than a real glass has, and the composition may really crystallise or unmix. VASP then calculated the cells in r²SCAN+rVV10 at one k-point, without spin. A cell counts as relaxed if no force is over 0.15 eV/Å. A learned potential proposes how the ions follow a strain or a field, and directions in which it slides are pinned. That can leave one cell's modulus a fifth too high. The moduli are Voigt's averages, an upper bound. Neighbours are counted within 1.32 times the cation's usual distance to its three nearest anions, and their means are over the cations. The mean bond length averages each kind of bond's median. The formation energy is from the elements' crystals and molecules, whose runs had their own cutoff and k-meshes, with no correction. The electrons' responses are plain r²SCAN's. The spectrum is of independent electrons on a finer mesh, with the empty bands raised by HSE06's shift. Tauc's line is fitted where α is 30,000 to 200,000 per cm, and no gap is given where it ends well below the cells' lowest transitions. The index is at 633 nm, from ε∞ in a finite field, with that spectrum's dispersion.", "check_against_measurements": {"summary": "Against measurements on dense films and bulk glasses of oxides and oxynitrides, this method's mean error, and its root-mean-square error in a change, were: density 1% low and 5% (45 cases); Young's modulus 18% low and 21% (29 cases); index 1% high and 3% (34 cases); dielectric constant κ 3% low and 37% (76 cases); Tauc gap 13% low and 23% (31 cases, and 1 with no value). Over amorphous materials of all sorts, they were 1% high and 2% for 50 bond lengths, and 1% high and 13% for 53 coordination numbers. No formation energy or thermal conductivity was compared.", "properties": {"density": {"bar": "met", "least_change_taken_as_resolved": "12%"}, "Young's modulus": {"bar": "missed, with an error in a change of 21% (23% among films), against a bar of 11% and 64% for predicting no change", "least_change_taken_as_resolved": "26%"}, "refractive index": {"bar": "missed, with an error in a change of 4.1% among films, against a bar of 3.5% and 19% for predicting no change", "least_change_taken_as_resolved": "7%"}, "dielectric constant κ": {"bar": "missed, with an error in a change of 37% (45% among films), against a bar of 15% and 90% for predicting no change", "least_change_taken_as_resolved": "57%"}, "Tauc gap": {"bar": "missed, with an error in a change of 23%, against a bar of 9% and 39% for predicting no change", "least_change_taken_as_resolved": "26%"}, "mean bond length": {"bar": "missed, with an error in a change of 2.7% among films, against a bar of 2% and 22% for predicting no change", "least_change_taken_as_resolved": "4%"}, "mean coordination number": {"bar": "missed, with an error in a change of 13% (15% among films), against a bar of 10% and 69% for predicting no change", "least_change_taken_as_resolved": "17%"}}}, "atoms_in_the_cell": {"Al": 8, "Hf": 18, "O": 66, "Ti": 9}, "density_g_per_cm3": 6.552, "youngs_modulus_gpa": 123.051, "mean_coordination": 5.657, "mean_bond_length_angstrom": 2.002, "formation_energy_ev_per_atom": -3.488, "static_dielectric_constant": 15.497, "refractive_index": 2.029, "tauc_gap_ev": 4.528, "bulk_modulus_gpa": 102.316, "shear_modulus_gpa": 47.344, "electronic_dielectric_constant": 3.98, "hse06_gap_between_levels_at_gamma_ev": 4.364, "failures": [], "structure_from_the_learned_potential": {"cubic_cell_side_angstrom": 10.761, "positions_angstrom": {"Al": [[1.008, 9.336, 5.874], [5.164, 7.746, 2.762], [3.627, 5.676, 2.45], [2.847, 0.444, 4.909], [10.608, 7.922, 10.355], [4.115, 0.524, 10.464], [1.515, 5.796, 9.634], [4.12, 8.914, 5.647]], "Hf": [[9.353, 3.897, 5.345], [1.403, 4.043, 3.484], [4.329, 4.057, 10.648], [4.496, 2.135, 2.514], [0.999, 0.185, 8.775], [9.266, 5.821, 8.607], [7.175, 8.178, 10.46], [1.466, 3.337, 6.805], [4.0, 1.266, 7.47], [0.777, 3.097, 10.734], [1.283, 7.748, 2.331], [3.803, 7.856, 0.086], [6.945, 9.267, 5.324], [6.759, 2.186, 5.177], [7.745, 3.073, 0.234], [9.48, 2.371, 8.371], [5.014, 6.836, 7.862], [6.51, 4.173, 8.11]], "O": [[10.249, 8.421, 1.32], [5.658, 8.15, 1.149], [2.984, 1.327, 3.467], [0.857, 2.373, 8.621], [10.439, 7.972, 3.619], [9.197, 5.886, 6.526], [5.419, 5.252, 6.46], [5.333, 0.422, 1.183], [7.112, 6.182, 8.281], [0.426, 2.987, 4.974], [10.632, 10.434, 5.187], [7.867, 9.4, 1.206], [7.739, 6.978, 2.576], [1.695, 9.672, 2.082], [3.778, 2.155, 0.506], [7.712, 1.552, 9.068], [2.64, 4.286, 5.267], [5.387, 7.915, 9.502], [3.46, 7.464, 6.494], [0.303, 7.132, 8.777], [4.338, 10.735, 5.894], [5.58, 2.523, 6.875], [2.186, 1.315, 6.32], [10.001, 0.548, 7.873], [9.64, 2.466, 10.42], [7.84, 1.509, 1.459], [10.277, 3.837, 7.177], [5.308, 0.397, 8.912], [1.149, 1.054, 0.12], [1.927, 5.953, 3.097], [5.303, 8.791, 4.168], [7.63, 9.472, 9.068], [1.419, 7.09, 0.346], [8.927, 7.194, 10.123], [5.849, 3.662, 1.707], [1.673, 5.395, 7.577], [6.137, 1.026, 3.566], [4.162, 5.813, 0.757], [10.289, 5.317, 4.206], [5.265, 6.016, 3.183], [2.481, 9.449, 4.891], [8.77, 1.975, 4.597], [0.195, 9.632, 10.079], [1.566, 9.412, 7.536], [2.364, 4.325, 10.2], [10.256, 0.532, 2.389], [0.593, 7.608, 5.999], [2.941, 0.843, 9.039], [5.028, 3.078, 4.46], [8.132, 4.659, 1.357], [8.114, 10.035, 3.613], [2.973, 7.039, 9.043], [8.295, 4.132, 9.146], [7.182, 0.275, 6.317], [5.707, 8.523, 6.688], [7.513, 4.137, 4.184], [0.524, 3.454, 1.878], [3.289, 3.904, 2.526], [7.913, 3.195, 6.715], [8.325, 7.935, 5.09], [4.802, 5.09, 8.924], [3.409, 3.239, 7.47], [10.715, 4.89, 9.836], [6.034, 3.208, 9.867], [3.434, 7.669, 2.27], [3.408, 9.703, 10.701]], "Ti": [[9.594, 0.468, 4.017], [6.928, 4.967, 2.666], [8.797, 8.369, 2.632], [6.916, 0.163, 2.013], [1.835, 7.183, 7.462], [0.474, 10.447, 1.091], [7.012, 0.165, 8.277], [4.306, 3.949, 5.911], [9.878, 6.875, 5.146]]}}, "structure_relaxed_by_dft": {"cubic_cell_side_angstrom": 10.76, "positions_angstrom": {"Al": [[1.003, 9.332, 5.873], [5.166, 7.75, 2.762], [3.623, 5.681, 2.447], [2.847, 0.443, 4.904], [10.605, 7.911, 10.345], [4.107, 0.529, 10.457], [1.512, 5.796, 9.626], [4.126, 8.908, 5.637]], "Hf": [[9.36, 3.896, 5.341], [1.407, 4.042, 3.488], [4.32, 4.067, 10.638], [4.5, 2.139, 2.514], [1.001, 0.181, 8.774], [9.264, 5.815, 8.593], [7.169, 8.169, 10.442], [1.463, 3.328, 6.809], [4.003, 1.271, 7.463], [0.786, 3.095, 10.727], [1.278, 7.741, 2.327], [3.8, 7.856, 0.082], [6.947, 9.274, 5.342], [6.764, 2.183, 5.183], [7.748, 3.083, 0.235], [9.481, 2.38, 8.377], [5.028, 6.835, 7.849], [6.511, 4.156, 8.111]], "O": [[10.255, 8.389, 1.311], [5.664, 8.137, 1.146], [2.978, 1.351, 3.475], [0.858, 2.371, 8.622], [10.422, 7.971, 3.62], [9.19, 5.863, 6.515], [5.43, 5.248, 6.46], [5.32, 0.423, 1.177], [7.113, 6.181, 8.285], [0.428, 2.987, 4.977], [10.638, 10.431, 5.172], [7.866, 9.399, 1.188], [7.748, 6.997, 2.633], [1.683, 9.669, 2.083], [3.776, 2.161, 0.498], [7.704, 1.578, 9.068], [2.637, 4.286, 5.266], [5.382, 7.905, 9.497], [3.46, 7.458, 6.481], [0.304, 7.126, 8.765], [4.342, 10.733, 5.89], [5.589, 2.527, 6.885], [2.191, 1.316, 6.322], [9.996, 0.546, 7.883], [9.64, 2.475, 10.429], [7.828, 1.506, 1.452], [10.282, 3.844, 7.18], [5.31, 0.416, 8.922], [1.147, 1.048, 0.111], [1.922, 5.953, 3.085], [5.308, 8.782, 4.174], [7.624, 9.491, 9.079], [1.427, 7.086, 0.335], [8.928, 7.197, 10.107], [5.852, 3.657, 1.724], [1.679, 5.38, 7.584], [6.145, 1.031, 3.556], [4.154, 5.82, 0.751], [10.296, 5.315, 4.206], [5.264, 6.015, 3.173], [2.481, 9.447, 4.893], [8.769, 1.971, 4.599], [0.194, 9.621, 10.076], [1.566, 9.406, 7.536], [2.362, 4.332, 10.195], [10.219, 0.494, 2.376], [0.598, 7.603, 6.001], [2.939, 0.844, 9.03], [5.03, 3.076, 4.47], [8.117, 4.694, 1.345], [8.104, 10.013, 3.618], [2.97, 7.04, 9.032], [8.295, 4.128, 9.139], [7.179, 0.29, 6.317], [5.698, 8.529, 6.703], [7.514, 4.121, 4.182], [0.54, 3.423, 1.882], [3.301, 3.91, 2.526], [7.918, 3.193, 6.715], [8.351, 7.971, 5.209], [4.801, 5.089, 8.916], [3.409, 3.238, 7.473], [10.714, 4.881, 9.828], [6.039, 3.219, 9.881], [3.433, 7.671, 2.269], [3.394, 9.709, 10.7]], "Ti": [[9.575, 0.456, 4.014], [6.918, 4.962, 2.673], [8.809, 8.384, 2.609], [6.902, 0.157, 2.005], [1.844, 7.17, 7.46], [0.47, 10.444, 1.077], [7.011, 0.184, 8.278], [4.302, 3.954, 5.91], [9.874, 6.881, 5.152]]}}, "run_times": ["melt and quench on the learned potential PET-MAD-S 1.6 (with VASP's single points, to correct its pressure), 6 runs (101 to 103 atoms): 4,138 to 8,704 s each on 4 vCPUs (AMD EPYC, Intel Xeon).", "r²SCAN+rVV10 relaxation in VASP, 6 runs (101 to 103 atoms): 430 to 1,367 s each on 16 vCPUs (AMD EPYC).", "r²SCAN response to a field in VASP, 4 runs (101 to 103 atoms): 898 to 1,822 s each on 16 vCPUs (AMD EPYC, Intel Xeon).", "r²SCAN+rVV10 force constants in VASP, 4 runs (101 to 103 atoms): 430 to 1,225 s each on 16 vCPUs (AMD EPYC, Intel Xeon).", "r²SCAN+rVV10 elastic constants in VASP, 5 runs (101 to 103 atoms): 969 to 1,573 s each on 16 vCPUs (AMD EPYC, Intel Xeon).", "HSE06 levels in VASP, 4 runs (101 to 103 atoms): 158 to 269 s each on 16 vCPUs (AMD EPYC, Intel Xeon).", "r²SCAN optical spectrum in VASP, 4 runs (101 to 103 atoms): 583 to 1,391 s each on 16 vCPUs (AMD EPYC, Intel Xeon).", "r²SCAN+rVV10 elastic constants in VASP, with no result: 1,074 s on 16 vCPUs (Intel Xeon)."]}